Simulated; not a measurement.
{"formula": "Y5PdZn4", "space_group": "P4/mmm", "property": "relaxed structure and formation energy", "method": {"name": "r²SCAN", "program": "dft", "known_error": "On alloys and other crystals with few anions or none in our tests, it missed measured formation enthalpies by 0.05 eV per atom and volumes by 1.5% on average. Its competing phases and elements may have used any of our builds. Put on one zero, their energies agreed within 0.13 meV per atom in nine of ten, but about one magnetic run in fifty ended in another state."}, "notes": ["A learned potential took the relaxation's first steps, and DFT finished it. No distortion of lower symmetry was looked for, except any that an order of spins or orbitals brings, so the crystal may be unstable against one.", "The hull is built from a list of measured and predicted phases of these elements, in the same method. Most of those were relaxed by a learned potential and then loosely by DFT, which in a few left the potential's cell as it was.", "In our tests the cohesive energies of 22 transition metals missed by 0.4 eV per atom on average, and a compound carries its elements' errors in proportion.", "The states at the Fermi level are averaged over about 0.1 eV.", "A label such as Y1 counts that element's sites, in the structure's order.", "The formation energy is relative to hcp Y (ferromagnetic in r²SCAN, unlike the real metal; the moments lower that metal by about 40 meV per Y atom), fcc Pd (ferromagnetic in r²SCAN, unlike the real metal; the moments lower that metal by about 10 meV per Pd atom) and hcp Zn.", "Our list of phases has no other structure of this formula, so none was compared."], "structure": {"cell": {"a": 3.558, "c": 17.672}, "sites": [["Y", "1a", 0, 0, 0], ["Y", "2g", 0, 0, 0.2019], ["Y", "2g", 0, 0, 0.4035], ["Pd", "1d", 0.5, 0.5, 0.5], ["Zn", "2h", 0.5, 0.5, 0.1018], ["Zn", "2h", 0.5, 0.5, 0.3008]], "relaxed_in": "r²SCAN", "before_relaxation": {"source": "a calculated one from the Alexandria database", "space_group": "P4/mmm", "cell": {"a": 3.581, "c": 17.667}, "sites": [["Y", "1a", 0, 0, 0], ["Y", "2g", 0, 0, 0.202], ["Y", "2g", 0, 0, 0.4031], ["Pd", "1d", 0.5, 0.5, 0.5], ["Zn", "2h", 0.5, 0.5, 0.102], ["Zn", "2h", 0.5, 0.5, 0.3007]]}}, "values": {"formation_energy_eV_per_atom": -0.491, "energy_above_hull_meV_per_atom": 2, "cohesive_energy_eV_per_atom": 3.55, "band_gap_eV": 0.0, "states_at_fermi_level_per_eV_per_atom": 0.77, "unenhanced_sommerfeld_coefficient_mJ_per_K2_per_mol_of_atoms": 1.82, "density_g_per_cm3": 6.03, "volume_Å3_per_atom": 22.37, "magnetic_order": "none", "dimensions_of_bonding": 3, "is_polar": false, "nearest_neighbours_Å": {"Y–Pd": 3.04, "Y–Zn": 3.06}, "neighbours": {"Y1": "8 Zn at 3.09 Å and 6 Y (4 at 3.56 and 2 at 3.57 Å)", "Y2": "8 Zn (4 at 3.06 and 4 at 3.07 Å) and 6 Y (5 at 3.56 and 1 at 3.57 Å)", "Y3": "4 Pd at 3.04 Å, 4 Zn at 3.10 Å and 6 Y (1 at 3.41 and 5 at 3.56 Å)", "Pd": "8 Y at 3.04 Å, 2 Zn at 3.52 Å and 4 Pd at 3.56 Å", "Zn1": "8 Y (4 at 3.07 and 4 at 3.09 Å)", "Zn2": "8 Y (4 at 3.06 and 4 at 3.10 Å)"}, "shortest_distances_of_other_pairs_Å": {"Zn–Zn": 3.52}, "lowest_mixture_of_other_formulas": [{"formula": "YZn", "space_group": "Pm-3m", "share_of_atoms": 0.8, "formation_energy_eV_per_atom": -0.386}, {"formula": "YPd", "space_group": "Cmcm", "share_of_atoms": 0.2, "formation_energy_eV_per_atom": -0.921, "structure_is_from": "the Materials Project"}], "energy_above_that_mixture_meV_per_atom": 2}, "notes_on_the_results": {"notes": ["The relaxed crystal is itself among the listed phases, one from Alexandria.", "No lower state came from starting with parallel or opposed spins."]}, "run_times": {"relaxation_and_ground_state": ["The learned potential PET-MAD, first guess at the structure, which DFT may not use (10 atoms): 15 s on 4 vCPUs (AMD EPYC).", "r²SCAN single point, 15 runs (10 atoms): from 9 s (162 k-points, light settings) to 26 s (50 k-points, spin-polarised) on 4 vCPUs, summing to 4.7 min.", "r²SCAN single point, 5 runs (20 atoms, spin-polarised, light settings): from 10 s to 16 s (both of those: 72 k-points) on 16 vCPUs (AMD EPYC), summing to 60 s.", "r²SCAN relaxation (10 atoms, 256 k-points, 4 steps): 9 s on 16 vCPUs (AMD EPYC).", "r²SCAN single point with band energies (10 atoms, 256 k-points, bands at 124 k-points): 9 s on 16 vCPUs (AMD EPYC).", "Together these used 41 vCPU-minutes."]}}